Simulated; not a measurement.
{"defect": "Si in place of Hf", "place": "0.1 Å into the amorphous SiO₂ from interface 1, orthorhombic Hf₀.₅Zr₀.₅O₂(100) under amorphous SiO₂", "stack": "orthorhombic Hf₀.₅Zr₀.₅O₂(100) on amorphous SiO₂", "series": ["Si on the Hf site of orthorhombic Hf₀.₅Zr₀.₅O₂ in a stack of orthorhombic Hf₀.₅Zr₀.₅O₂(100) on amorphous SiO₂, by its depth at interface 1, orthorhombic Hf₀.₅Zr₀.₅O₂(100) under amorphous SiO₂"], "model": "The clean cell has 261 atoms and is 11.3 × 11.3 Å in the plane. It repeats 13 Å of orthorhombic Hf₀.₅Zr₀.₅O₂ and 13 Å of amorphous SiO₂, with no vacuum. The periodic stack has 13 Å of orthorhombic Hf₀.₅Zr₀.₅O₂(100), at its own lattice, and 13 Å of amorphous SiO₂, with two abrupt interfaces and no hydrogen. The crystal's longest axis is normal to the interfaces, so it is polarised along them, and not across them. The glass was melted and quenched between the crystal's faces, with springs to keep the crystal whole, on the learned potential NEP89, and then annealed on the learned potential PET-MAD, while a restraint kept the layers from polarising along the normal. This one was chosen from 8 that r²SCAN relaxed, by their energies, gaps, built-in fields and odd coordinations. It was made with Hf, of which Zr then replaced half, in an ordered pattern. r²SCAN aged it by keeping whichever of 252 local disturbances lowered it, and relaxed its atoms and its period. It is one model of many possible local structures.", "method": "Plane-wave PAW DFT in our DFT code, with waves that fade out about a cutoff of 510 eV and end at 561, the one k-point (¼, ¼, ¼) and 0.01 eV of Gaussian smearing. The meta-GGA r²SCAN and the screened hybrid HSE06 each relaxed all the atoms, at a fixed lattice. The learned potential PET-MAD, which knows no charge, relaxed 48 starts near this site and proposed 14 forms. Rough neutral single points, and then the relaxed states' orbitals, suggested which charges could be stable with the Fermi level between about -0.6 and 6.9 eV on HSE06's scale below. No charge past ±4 was tried, nor past ±2 in a cell that differs from the clean one only by an O atom or an added H. r²SCAN relaxed the likeliest forms, and some that were built by rule, with the charge 0, −1 or −2. In each charge that it held, it also relaxed any new form among the lowest two that another learned potential found from those forms and 32 or more distortions. That search had two rounds, whose starts and forms are counted together, repeats included. The second had more and other distortions, and handed up to twice as many forms to r²SCAN. HSE06 relaxed the lowest of them and further starts, with the charge 0, −1 or −2. Each charge's lowest state was then solved again, in every functional, with a free spin and a search for lower electronic states. A charge counts only if it stays at the defect. Its periodic images are removed by this study's own solution of Komsa and Pasquarello's model, with a Gaussian charge and a fitted dipole between layers of calculated permittivity, lined up at the far atoms. As a check, HSE06 relaxed each state again in a cell of twice the area, without that search. A layer's band edges are calculated apart, in the same functional on a k-mesh, and lined up by the potential at its inner atoms. They are the bulk material's, and lack a thin layer's confinement, though a monolayer's are those of the lone sheet. A crystal's have r²SCAN's shift from spin–orbit coupling, which nothing else has, and a glass's lie in the tails of its bands. No energy has vibrations or temperature.", "known_errors": "Against 10 measured levels of dangling bonds at Si and SiC under SiO₂, HSE06 was 0.58 eV off on average (28% of the gap). That failed our check, as it did no better between like cases than predicting no change. On Si its +1/0 levels were on average 0.31 eV too low (28%), and its 0/−1 levels 0.13 eV too high (12%). On SiC those of a C adatom over a second-layer C, which may not be the measured centre, were 2.01 eV too high (62%). Against 46 measured levels of main-group defects in bulk crystals, placed in the middle of such stacks' channels, HSE06 gave a value for 43, and was 0.13 eV off on average (7% of the gap). That missed our marks, but beat predicting no change between like cases. Against 24 measured levels of transition metals placed likewise, HSE06 was 0.18 eV off on average (13% of the gap). That passed our check. Against 9 measured levels in insulators, which are less surely assigned, HSE06 gave a value for 7, and was 0.54 eV off on average (8% of the insulator's calculated gap), mostly too low. That missed our marks, but beat predicting no change between like cases. Against 36 measured valence offsets at insulators, HSE06 was 0.73 eV off on average (36% of their size), mostly too low. That missed our marks, but beat predicting no change between like cases. HSE06's isotropic hyperfine couplings were a median of 22% from 9 measured ones. That missed our marks, but beat predicting no change between like cases. A 4×4 k-mesh moved r²SCAN's formation energies of seven defects by up to 0.03 eV (about 1%) in a stack on Si that is 12 Å wide, and a Si vacancy's by 0.18 eV (about 5%) in one of 11 Å. The search for forms had one round unless the method says two, and it can miss a lower one, above all in a glass. After one round, a harder search put some charge over 0.1 eV lower in r²SCAN in 18 of 70 random defects, by 0.55 eV on average (19% of those formation energies) and up to 1.3. After two, a third round did so in 8 of 50 others, by 0.47 eV on average (23% of those formation energies) and up to 1.0. A state with fewer than two unpaired electrons had our DFT code's light search for lower electronic states, and its standard one lowered none of 180 such states. In 139 defects, VASP's r²SCAN levels on the same structures differed by 0.02 eV on average (0.8% of the first layer's HSE06 gap).", "notes": ["In HSE06 these atoms have left their sites in the clean stack, by up to 2.3 Å: in charge 0, Si262; in charge −1, Si262 and O241; in charge −2, Si262, O197 and O241. The energies and levels of such a charge include that rearrangement.", "In HSE06's charge 0, −1 and −2 the atoms that have moved or rebonded reach nearly or right across the cell, so that form may need its own periodic images. ", "The defect may have further levels in its own layer's wider gap, since a charge whose orbital lies in the bands of orthorhombic Hf₀.₅Zr₀.₅O₂ can't be kept on it here."], "conventions": "Edges, levels and orbitals count from each functional's own valence edge of orthorhombic Hf₀.₅Zr₀.₅O₂, where that layer comes nearest to the defect. A formation energy has the Fermi level there, and exchanges atoms with Si and hcp Hf. A solid element has its r²SCAN structure, a dense k-mesh, and no spin unless it's Cr, Mn, Fe, Co or Ni. A hybrid's energy for a metal is a doubtful zero, as the program often warned there of an unstable state, and its search lowered Co and Ni by 0.1 to 0.3 eV an atom. Atoms keep their numbers in the clean stack. The near atoms' places count from the defect's centre, with z across the layers. Each is at its periodic image nearest that, so a bond may cross the cell's edge. An IAO charge is an atom's charge in our DFT code's intrinsic atomic orbitals. A distortion includes any shift of whole layers against each other, which so small a cell can exaggerate.", "the_site_in_the_clean_stack_in_HSE06": {"atoms": [{"atom": "Hf48", "bonds_angstrom": ["O 2.042", "O 2.056", "O 2.059", "O 2.062", "O 2.192", "O 2.299"], "iao_charge": 1.65}]}, "band_edges_eV": {"HSE06": {"orthorhombic Hf₀.₅Zr₀.₅O₂": {"valence": 0.0, "conduction": 5.57}, "amorphous SiO₂": {"valence": -0.56, "conduction": 6.91}}, "HISS": {"orthorhombic Hf₀.₅Zr₀.₅O₂": {"valence": 0.0, "conduction": 6.44}, "amorphous SiO₂": {"valence": -0.61, "conduction": 7.94}}, "TASK": {"orthorhombic Hf₀.₅Zr₀.₅O₂": {"valence": 0.0, "conduction": 5.2}, "amorphous SiO₂": {"valence": -0.56, "conduction": 7.94}}, "r²SCAN": {"orthorhombic Hf₀.₅Zr₀.₅O₂": {"valence": 0.0, "conduction": 4.45}, "amorphous SiO₂": {"valence": -0.47, "conduction": 5.89}}, "G₀W₀ from HSE06, in the bulk crystal, on HSE06's scale, with no like correction to the defect's levels": {"known_error": "G₀W₀'s edges aren't shown to be better than the hybrids'. It has no vertex terms or vibrations, its gap of Si is 1.41 eV, or 26% over the 1.12 measured at room temperature, and a start from r²SCAN made seven crystals' gaps 6 to 15% narrower.", "orthorhombic Hf₀.₅Zr₀.₅O₂": {"valence": -0.77, "conduction": 5.62}}}, "lowest held charges as the Fermi level rises through the gap of orthorhombic Hf₀.₅Zr₀.₅O₂": {"HSE06": ["0", "−2"], "HISS": ["0", "−2"], "TASK": ["0", "−2"], "r²SCAN": ["0", "−2"]}, "charge_transition_levels": [{"charges": "0/−1", "eV": {"HSE06": 5.5, "HISS": 6.2, "TASK": 5.21, "r²SCAN": 4.73}, "against orthorhombic Hf₀.₅Zr₀.₅O₂": {"in the gap": ["HSE06", "HISS"], "over the conduction edge": ["TASK", "r²SCAN"]}, "in_HSE06": {"both_charges_can_be_the_lowest": false, "mass_weighted_distortion_angstrom_root_u": 6.7, "note": "The two charges differ in their bonds, so the distortion and any relaxation energy include that rebonding, which may have a barrier.", "from the edges of orthorhombic Hf₀.₅Zr₀.₅O₂, eV": {"over_valence": 5.5, "under_conduction": 0.06}, "from the edges of amorphous SiO₂, eV": {"over_valence": 6.06, "under_conduction": 1.41}, "at the fixed atoms of charge −1": {"vertical_level_eV": 3.61, "relaxation_energy_eV": 1.89}}}, {"charges": "0/−2", "eV": {"HSE06": 5.05, "HISS": 5.87, "TASK": 4.52, "r²SCAN": 4.24}, "against orthorhombic Hf₀.₅Zr₀.₅O₂": {"in the gap": ["HSE06", "HISS", "TASK", "r²SCAN"]}, "in_HSE06": {"both_charges_can_be_the_lowest": true, "mass_weighted_distortion_angstrom_root_u": 15.0, "note": "The two charges differ in their bonds, so the distortion and any relaxation energy include that rebonding, which may have a barrier.", "from the edges of orthorhombic Hf₀.₅Zr₀.₅O₂, eV": {"over_valence": 5.05, "under_conduction": 0.52}, "from the edges of amorphous SiO₂, eV": {"over_valence": 5.61, "under_conduction": 1.86}}}, {"charges": "−1/−2", "eV": {"HSE06": 4.59, "HISS": 5.53, "TASK": 3.83, "r²SCAN": 3.76}, "against orthorhombic Hf₀.₅Zr₀.₅O₂": {"in the gap": ["HSE06", "HISS", "TASK", "r²SCAN"]}, "in_HSE06": {"both_charges_can_be_the_lowest": false, "mass_weighted_distortion_angstrom_root_u": 14.6, "note": "The two charges differ in their bonds, so the distortion and any relaxation energy include that rebonding, which may have a barrier.", "from the edges of orthorhombic Hf₀.₅Zr₀.₅O₂, eV": {"over_valence": 4.59, "under_conduction": 0.97}, "from the edges of amorphous SiO₂, eV": {"over_valence": 5.15, "under_conduction": 2.32}, "at the fixed atoms of charge −2": {"vertical_level_eV": 0.62, "relaxation_energy_eV": 3.97}}}], "U = E(q+1) + E(q−1) − 2E(q), in eV, by q": {"−1": {"HSE06": -0.91, "HISS": -0.67, "TASK": -1.37, "r²SCAN": -0.97}}, "charge_states": [{"charge": "0", "formation_energy_eV": {"HSE06": 2.64, "HISS": 2.67, "r²SCAN": 2.88}, "in_HSE06": {"net_spin_moment_mu_B": 0, "atoms": [{"atom": "Si262", "bonds_angstrom": {"O145": 1.61, "O128": 1.617, "O197": 1.624, "O241": 1.624}, "bond_angles_degrees": [103.1, 104.4, 106.3, 107.6, 114.5, 120.0], "iao_charge": 1.78}, {"atom": "Hf39", "bonds_angstrom": {"O90": 2.009, "O71": 2.013, "O97": 2.097, "O105": 2.097, "O119": 2.277, "O70": 2.299}, "iao_charge": 1.59, "iao_charge_in_the_clean_stack": 1.57}, {"atom": "O128", "bonds_angstrom": {"Si262": 1.617, "Zr43": 2.111}, "bond_angles_degrees": [125.7], "iao_charge": -0.91, "iao_charge_in_the_clean_stack": -0.8}, {"atom": "Zr41", "bonds_angstrom": {"O121": 2.033, "O92": 2.048, "O107": 2.049, "O120": 2.096, "O214": 2.115, "O190": 2.214}, "iao_charge": 1.65, "iao_charge_in_the_clean_stack": 1.62}, {"atom": "O241", "bonds_angstrom": {"Si165": 1.617, "Si262": 1.624}, "bond_angles_degrees": [150.6], "iao_charge": -0.92, "iao_charge_in_the_clean_stack": -0.84}, {"atom": "Zr42", "bonds_angstrom": {"O243": 1.929, "O118": 2.092, "O130": 2.108, "O132": 2.148, "O106": 2.271, "O199": 2.405, "O98": 2.426}, "iao_charge": 1.63, "iao_charge_in_the_clean_stack": 1.64}, {"atom": "O197", "bonds_angstrom": {"Si262": 1.624, "Si175": 1.64}, "bond_angles_degrees": [122.0], "iao_charge": -0.92, "iao_charge_in_the_clean_stack": -0.84}], "new_bonds_angstrom": {"Zr31–O130": 2.56, "Zr42–O199": 2.41, "Hf49–O106": 2.55, "O128–Si262": 1.62, "O145–Si262": 1.61, "O197–Si262": 1.62, "O241–Si262": 1.62}, "broken_bonds_angstrom": {"Hf39–O128": 3.04, "Zr41–O241": 3.32, "Zr42–O197": 3.12}, "largest_move_of_a_host_atom_angstrom": {"within 5 Å": 0.98, "beyond": 0.79}, "included_correction_for_periodic_images_eV": 0.0, "near_atoms_angstrom": {"Si262": [0.0, 0.0, 0.0], "O145": [-1.22, 0.18, 1.04], "O128": [-0.46, 0.73, -1.37], "O197": [0.3, -1.6, 0.0], "O241": [1.33, 0.63, 0.69], "Si175": [-0.77, -2.68, 0.6], "Si165": [2.21, 1.91, 1.13], "Si154": [-2.69, 0.11, 1.61], "O250": [-2.18, -2.3, -0.07], "Zr43": [-0.97, 2.77, -1.56], "O196": [-2.48, 2.32, -0.16], "O147": [0.96, 3.15, -0.95], "O107": [1.96, 0.04, -2.89], "O193": [-0.78, -2.63, 2.24], "O240": [-0.58, -0.28, 3.6], "O239": [1.24, 3.19, 1.53], "O242": [-3.76, -0.14, 0.35], "O118": [0.8, -2.54, -2.69], "O190": [3.16, 2.12, -0.19], "Zr41": [3.57, 0.62, -1.76], "O97": [-1.91, -1.67, -3.15], "O132": [-0.32, -4.09, -0.1], "O105": [-2.57, 2.03, -2.8], "Hf39": [-2.12, 0.28, -3.87], "O243": [2.88, -3.49, -0.53], "O121": [3.82, -1.37, -2.1], "O119": [-3.85, -0.12, -2.46], "Zr42": [1.33, -4.15, -1.47], "O90": [-0.25, 0.28, -4.62], "O120": [2.96, 2.36, -2.77], "O214": [5.35, 0.44, -0.63], "O106": [-0.45, -4.74, -2.75], "O199": [1.75, 5.32, -0.01], "O98": [3.03, -3.68, -3.14], "O92": [4.89, 0.75, -3.33], "O70": [-2.34, 1.94, -5.44], "O130": [1.87, 5.42, -2.51], "O71": [-3.53, -0.3, -5.18]}}, "higher_forms_without_the_electronic_search": {"r²SCAN": [{"eV_higher": 0.27, "net_spin_moment_mu_B": 0, "new_bonds_angstrom": {"Zr31–O130": 2.43, "Hf49–O106": 2.21, "O128–Si262": 1.65, "O145–Si262": 1.62, "Si175–O229": 1.64, "O197–Si262": 1.6, "O241–Si262": 1.65}, "broken_bonds_angstrom": {"Hf39–O128": 2.84, "Zr41–O241": 3.09, "Zr42–O98": 3.12, "Zr42–O130": 2.86, "Si175–O197": 3.15}}, {"eV_higher": 0.36, "net_spin_moment_mu_B": 0, "new_bonds_angstrom": {"Zr31–O130": 2.54, "Zr35–O121": 2.83, "Zr41–O197": 2.06, "Zr42–O199": 2.19, "Hf49–O106": 2.24, "O128–Si262": 1.63, "O145–Si262": 1.65, "Si175–O229": 1.66, "O197–Si262": 1.61, "O241–Si262": 1.63}, "broken_bonds_angstrom": {"Hf39–O128": 3.17, "Zr41–O241": 3.77, "Zr42–O197": 3.88, "Si175–O197": 4.84}}, {"eV_higher": 1.51, "net_spin_moment_mu_B": 0, "new_bonds_angstrom": {"Zr31–O130": 2.77, "Zr42–O199": 2.59, "Hf49–O106": 2.51, "O145–Si262": 1.6, "O197–Si262": 1.59, "O240–Si262": 1.8, "O241–Si262": 1.57}, "broken_bonds_angstrom": {"Zr41–O241": 3.89, "Zr42–O197": 3.45}}, {"eV_higher": 1.64, "net_spin_moment_mu_B": 0, "new_bonds_angstrom": {"Zr31–O130": 2.51, "Zr42–O199": 2.4, "Hf49–O250": 2.27, "O107–Si262": 1.71, "O128–Si262": 1.64, "O145–Si175": 1.79, "O197–Si262": 1.65, "O241–Si262": 1.66}, "broken_bonds_angstrom": {"Zr41–O241": 3.14, "Hf49–O115": 3.06}}]}}, {"charge": "−1", "formation_energy_eV": {"HSE06": 8.14, "HISS": 8.87, "r²SCAN": 7.61}, "in_HSE06": {"net_spin_moment_mu_B": 1, "atoms": [{"atom": "Si262", "bonds_angstrom": {"O128": 1.588, "O145": 1.604, "O241": 1.619, "O197": 1.621}, "bond_angles_degrees": [105.3, 105.6, 106.2, 109.5, 112.9, 116.9], "iao_charge": 1.78}, {"atom": "Zr43", "bonds_angstrom": {"O128": 2.04, "O147": 2.102, "O94": 2.145, "O105": 2.165, "O196": 2.17, "O115": 2.227}, "iao_charge": 1.36, "iao_charge_in_the_clean_stack": 1.58}, {"atom": "Hf39", "bonds_angstrom": {"O90": 2.019, "O71": 2.059, "O97": 2.106, "O105": 2.134, "O70": 2.282, "O119": 2.32}, "iao_charge": 1.49, "iao_charge_in_the_clean_stack": 1.57}, {"atom": "O128", "bonds_angstrom": {"Si262": 1.588, "Zr43": 2.04}, "bond_angles_degrees": [137.7], "iao_charge": -0.89, "iao_charge_in_the_clean_stack": -0.8}, {"atom": "Zr41", "bonds_angstrom": {"O121": 2.023, "O107": 2.048, "O92": 2.053, "O120": 2.096, "O214": 2.117, "O190": 2.19}, "iao_charge": 1.64, "iao_charge_in_the_clean_stack": 1.62}, {"atom": "O241", "bonds_angstrom": {"Si165": 1.61, "Si262": 1.619}, "bond_angles_degrees": [138.4], "iao_charge": -0.92, "iao_charge_in_the_clean_stack": -0.84}, {"atom": "Zr42", "bonds_angstrom": {"O243": 1.924, "O118": 2.105, "O130": 2.127, "O132": 2.131, "O106": 2.282, "O199": 2.325, "O98": 2.491}, "iao_charge": 1.63, "iao_charge_in_the_clean_stack": 1.64}, {"atom": "O197", "bonds_angstrom": {"Si262": 1.621, "Si175": 1.637}, "bond_angles_degrees": [120.6], "iao_charge": -0.93, "iao_charge_in_the_clean_stack": -0.84}], "new_bonds_angstrom": {"Zr31–O130": 2.45, "Zr42–O199": 2.33, "Hf49–O106": 2.54, "O128–Si262": 1.59, "O145–Si262": 1.6, "O197–Si262": 1.62, "O241–Si262": 1.62}, "broken_bonds_angstrom": {"Hf39–O128": 3.47, "Zr41–O241": 3.67, "Zr42–O197": 3.17, "Zr43–O205": 3.02, "Zr44–O242": 2.83}, "largest_move_of_a_host_atom_angstrom": {"within 5 Å": 1.28, "beyond": 0.85}, "hirshfeld_spins": {"Zr43": 0.47, "Hf39": 0.23}, "hyperfine_couplings_MHz": [{"atom": "Hf39", "isotope": "Hf-177", "isotropic": 129.1, "principal_values": [111.8, 121.2, 154.4]}, {"atom": "Zr43", "isotope": "Zr-91", "isotropic": -102.2, "principal_values": [-123.5, -99.3, -83.7]}, {"atom": "O128", "isotope": "O-17", "isotropic": -23.4, "principal_values": [-33.0, -19.3, -17.7]}, {"atom": "O105", "isotope": "O-17", "isotropic": -11.1, "principal_values": [-21.5, -6.1, -5.7]}], "localised_orbitals": [{"eV": 4.11, "spin": "up", "filling": 1.0, "share_on_the_near_atoms": 0.53, "largest_shares": {"Zr43": 0.4, "Hf39": 0.18, "O105": 0.08, "O128": 0.08}}], "included_correction_for_periodic_images_eV": 0.03, "near_atoms_angstrom": {"Si262": [0.15, -0.04, 0.3], "O128": [-0.08, 0.7, -1.09], "O145": [-1.22, 0.14, 1.13], "O197": [0.42, -1.63, 0.26], "O241": [1.38, 0.59, 1.15], "Si175": [-0.77, -2.69, 0.65], "O250": [-2.13, -2.21, -0.08], "Zr43": [-0.91, 2.43, -1.76], "Si154": [-2.71, 0.13, 1.63], "Si165": [2.24, 1.95, 1.2], "O196": [-2.43, 2.29, -0.22], "O107": [1.98, 0.01, -2.95], "O147": [0.85, 3.3, -1.02], "O190": [3.01, 2.04, -0.24], "O193": [-0.89, -2.69, 2.3], "O240": [-0.6, -0.33, 3.63], "O242": [-3.76, -0.13, 0.36], "O239": [1.27, 3.25, 1.48], "O118": [0.8, -2.55, -2.69], "Zr41": [3.57, 0.61, -1.8], "O97": [-1.89, -1.66, -3.17], "O132": [-0.34, -4.05, -0.11], "Hf39": [-2.09, 0.3, -3.89], "O105": [-2.75, 2.05, -2.85], "O94": [0.31, 2.88, -3.47], "O243": [2.88, -3.45, -0.55], "O119": [-3.85, -0.15, -2.45], "O121": [3.83, -1.37, -2.12], "Zr42": [1.32, -4.16, -1.44], "O120": [2.95, 2.34, -2.8], "O90": [-0.24, 0.26, -4.7], "O115": [-1.57, 4.38, -2.61], "O214": [5.34, 0.44, -0.65], "O106": [-0.46, -4.74, -2.73], "O199": [1.76, 5.36, -0.06], "O98": [3.06, -3.67, -3.16], "O92": [4.9, 0.74, -3.36], "O70": [-2.33, 1.94, -5.46], "O71": [-3.55, -0.29, -5.21], "O130": [1.9, 5.46, -2.56]}}, "higher_forms_without_the_electronic_search": {"r²SCAN": [{"eV_higher": 0.42, "net_spin_moment_mu_B": 1, "new_bonds_angstrom": {"O145–Si262": 1.63, "O197–Si262": 1.63, "O241–Si262": 1.64}, "broken_bonds_angstrom": {"Zr41–O241": 3.56, "Zr42–O197": 2.89}}, {"eV_higher": 0.51, "net_spin_moment_mu_B": 1, "new_bonds_angstrom": {"Zr31–O130": 2.69, "Zr41–O197": 2.03, "Zr42–O199": 2.34, "Hf49–O106": 2.23, "O145–Si262": 1.68, "Si175–O229": 1.66, "O197–Si262": 1.61, "O241–Si262": 1.64}, "broken_bonds_angstrom": {"Zr41–O241": 3.85, "Zr42–O197": 4.03, "Si175–O197": 4.83}}, {"eV_higher": 0.83, "net_spin_moment_mu_B": 1, "new_bonds_angstrom": {"Zr31–O130": 2.48, "Zr42–O199": 2.36, "Hf49–O250": 2.26, "O107–Si262": 1.66, "O128–Si262": 1.66, "O145–Si175": 1.81, "O197–Si262": 1.66, "O241–Si262": 1.66}, "broken_bonds_angstrom": {"Hf37–O107": 2.85, "Zr41–O241": 3.49, "Hf49–O115": 3.08}}]}}, {"charge": "−2", "formation_energy_eV": {"HSE06": 12.73, "HISS": 14.4, "r²SCAN": 11.37}, "in_HSE06": {"net_spin_moment_mu_B": 0, "atoms": [{"atom": "Si262", "bonds_angstrom": {"O197": 1.601, "O241": 1.654, "O145": 1.687, "Si175": 2.393}, "bond_angles_degrees": [86.5, 98.5, 100.3, 115.8, 125.6, 132.1], "iao_charge": 1.32}, {"atom": "Zr41", "bonds_angstrom": {"O197": 2.009, "O107": 2.055, "O121": 2.066, "O120": 2.113, "O190": 2.239, "O214": 2.253, "O92": 2.48}, "iao_charge": 1.66, "iao_charge_in_the_clean_stack": 1.62}, {"atom": "O241", "bonds_angstrom": {"Si165": 1.62, "Si262": 1.654}, "bond_angles_degrees": [129.0], "iao_charge": -0.91, "iao_charge_in_the_clean_stack": -0.84}, {"atom": "Zr42", "bonds_angstrom": {"O243": 1.947, "O118": 2.074, "O130": 2.088, "O132": 2.089, "O106": 2.255, "O98": 2.332, "O199": 2.733}, "iao_charge": 1.61, "iao_charge_in_the_clean_stack": 1.64}, {"atom": "O197", "bonds_angstrom": {"Si262": 1.601, "Zr41": 2.009}, "bond_angles_degrees": [153.2], "iao_charge": -0.84, "iao_charge_in_the_clean_stack": -0.84}, {"atom": "Si175", "bonds_angstrom": {"O132": 1.632, "O250": 1.641, "O193": 1.68, "Si262": 2.393}, "bond_angles_degrees": [100.1, 100.4, 101.5, 114.2, 114.9, 125.2], "iao_charge": 1.35, "iao_charge_in_the_clean_stack": 1.76}], "new_bonds_angstrom": {"Zr41–O197": 2.01, "Zr42–O199": 2.73, "Hf49–O106": 2.58, "O145–Si262": 1.69, "Si175–Si262": 2.39, "O197–Si262": 1.6, "O241–Si262": 1.65}, "broken_bonds_angstrom": {"Zr41–O241": 3.71, "Zr42–O197": 3.92, "Si175–O197": 3.41}, "largest_move_of_a_host_atom_angstrom": {"within 5 Å": 2.35, "beyond": 0.65}, "localised_orbitals": [{"eV": 1.3, "spin": "both", "filling": 1.0, "share_on_the_near_atoms": 0.93, "largest_shares": {"Si262": 0.23, "Si175": 0.21, "O197": 0.13, "O145": 0.1}}], "included_correction_for_periodic_images_eV": 0.03, "near_atoms_angstrom": {"Si262": [0.54, -0.51, 0.55], "O145": [-0.99, 0.2, 0.62], "O197": [1.58, -0.37, -0.66], "O241": [1.34, 0.41, 1.67], "O128": [-0.87, 0.77, -2.25], "Si175": [-0.59, -2.62, 0.72], "Si154": [-2.44, 0.1, 1.32], "O250": [-1.97, -2.27, -0.1], "Si165": [2.11, 1.82, 1.46], "O147": [0.79, 2.98, -0.87], "Zr43": [-1.02, 2.63, -1.73], "O196": [-2.51, 2.33, -0.31], "O190": [2.91, 1.96, 0.05], "Zr41": [3.2, 0.42, -1.55], "O239": [1.0, 3.04, 1.67], "O240": [-0.49, -0.32, 3.59], "O242": [-3.67, -0.18, 0.19], "O107": [1.99, -0.05, -3.14], "O193": [-0.78, -2.76, 2.38], "O118": [0.79, -2.56, -2.72], "O132": [-0.13, -3.99, -0.04], "O120": [2.89, 2.21, -2.62], "O243": [2.86, -3.55, -0.54], "O121": [3.79, -1.47, -2.16], "Zr42": [1.31, -4.18, -1.54], "O214": [5.27, 0.39, -0.66], "O199": [1.79, 5.04, 0.14], "O106": [-0.51, -4.71, -2.76], "O98": [2.95, -3.8, -3.15], "O92": [4.9, 0.71, -3.33], "O130": [1.67, 5.27, -2.37]}}, "higher_forms_without_the_electronic_search": {"HSE06": [{"eV_higher": 0.14, "net_spin_moment_mu_B": 0, "new_bonds_angstrom": {"Zr41–Si262": 3.1, "O145–Si262": 1.75, "O197–Si262": 1.68, "O241–Si262": 1.68}, "broken_bonds_angstrom": {"Zr41–O241": 3.51}}], "r²SCAN": [{"eV_higher": 0.13, "net_spin_moment_mu_B": 0, "new_bonds_angstrom": {"Zr42–O199": 2.82, "Hf49–O106": 2.56, "O145–Si262": 1.68, "Si165–Si262": 2.41, "O197–Si262": 1.64, "O241–Si262": 1.61}, "broken_bonds_angstrom": {"Zr42–O197": 3.48, "Si165–O241": 2.81}}, {"eV_higher": 0.64, "net_spin_moment_mu_B": 0, "new_bonds_angstrom": {"Zr31–O130": 2.63, "Zr41–Si262": 2.87, "Zr42–O199": 2.39, "Hf49–O250": 2.26, "O145–Si175": 1.77, "O197–Si262": 1.59, "O241–Si262": 1.63}, "broken_bonds_angstrom": {"Zr41–O241": 3.72, "Zr42–O197": 2.85, "Hf49–O115": 3.14}}, {"eV_higher": 0.81, "net_spin_moment_mu_B": 0, "new_bonds_angstrom": {"Zr31–O130": 2.38, "Zr42–O199": 2.32, "Hf49–O106": 2.47, "O128–Si262": 1.58, "O145–Si262": 1.61, "O197–Si262": 1.63, "O241–Si262": 1.63}, "broken_bonds_angstrom": {"Hf39–O128": 3.74, "Zr41–O241": 3.81, "Zr42–O197": 3.2, "Zr43–O205": 3.15}}, {"eV_higher": 1.05, "net_spin_moment_mu_B": 0, "new_bonds_angstrom": {"Zr31–O130": 2.43, "Zr42–O199": 2.34, "Hf49–O250": 2.39, "O107–Si262": 1.68, "O128–Si262": 1.76, "O145–Si262": 1.76, "O197–Si262": 1.69, "O241–Si262": 1.69}, "broken_bonds_angstrom": {"Zr32–O107": 3.35, "Hf37–O107": 3.32, "Zr41–O241": 3.7, "Zr42–O197": 3.0, "Hf49–O115": 2.93}}]}}], "to_add_to_HSE06's_formation_energies_eV": {"with Si from amorphous SiO₂ that is in equilibrium with the element O": 8.58}, "agreement_of_the_functionals": {"formation_energies_of_one_sign": "3 of 3"}, "run_times": ["r²SCAN relaxation in our DFT code, 26 runs (261 atoms): 135 to 1,855 s each on 16 vCPUs (AMD EPYC, AMD EPYC 9755, Intel Xeon, Intel Xeon 6975P-C, Intel Xeon Platinum 8375C, Intel Xeon Platinum 8488C).", "search of the defect's forms with the learned potential PET-MAD, 2 runs (261 atoms): 218 to 281 s each on 16 vCPUs (Intel Xeon).", "r²SCAN single point with a search for lower states in our DFT code, 5 runs (261 atoms): 239 to 983 s each on 16 vCPUs (AMD EPYC, Intel Xeon).", "r²SCAN rough single points on the proposed forms in our DFT code, 2 runs (261 atoms): 233 to 463 s each on 16 vCPUs (Intel Xeon).", "relaxations with a learned potential, and not DFT, 6 runs (261 atoms): 4 to 13 s each on one shared H100.", "HSE06 relaxation in our DFT code, 4 runs (261 atoms): 552 to 1,065 s each on 16 vCPUs (AMD EPYC, Intel Xeon).", "HSE06 single point with a search for lower states in our DFT code (261 atoms): 51 s on one H200.", "HSE06 relaxation in our DFT code (261 atoms): 960 s on 32 vCPUs (AMD EPYC).", "HSE06 single point with a search for lower states in our DFT code, 5 runs (261 atoms): 54 to 179 s each on one H100.", "HISS single point with a search for lower states in our DFT code, 4 runs (261 atoms): 69 to 78 s each on one H100.", "TASK single point with a search for lower states in our DFT code, 3 runs (261 atoms): 17 to 20 s each on one H100.", "TASK single point with a search for lower states in our DFT code (261 atoms): 261 s on 16 vCPUs (AMD EPYC).", "r²SCAN relaxation in our DFT code (261 atoms): 22 s on one H100.", "HSE06 relaxation in our DFT code (522 atoms): 51 s on one H200.", "HSE06 relaxation in our DFT code, 3 runs (522 atoms): 70 to 199 s each on one H100."]}